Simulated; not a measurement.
{"material": "amorphous Zr₅₄La₃₈Ba₈ oxide", "nominal_atomic_percent": {"Ba": 2.93, "La": 13.92, "O": 63.37, "Zr": 19.78}, "how_its_cells_were_made": "The learned potential PET-MAD-S 1.6 cooled 6 melts of about 101 atoms (starting temperature 3800 to 4300 K) at 84 to 96 K/ps, with its pressure corrected to DFT's, to 45% of their starting temperature, and then to 300 K in a few ps. VASP, in r²SCAN+rVV10 without spin, then relaxed each glass's atoms and volume at 0 K. Springs kept the hot anions from pairing. So fast a quench leaves more disorder than a real glass has, and the composition may really crystallise or unmix.", "cell": "Number 1 of 6. One cell's values scatter about the glass's.", "atoms_in_the_cell": {"Ba": 3, "La": 14, "O": 64, "Zr": 20}, "structure": {"method": "A learned potential's quench, last relaxed in r²SCAN+rVV10 by our DFT code.", "cubic_cell_side_angstrom": 11.431, "positions_angstrom": {"Ba": [[8.39, 3.7, 9.39], [2.66, 10.56, 7.47], [10.7, 4.67, 5.52]], "La": [[1.06, 7.87, 10.84], [5.01, 1.84, 2.31], [10.09, 9.49, 5.86], [4.73, 8.12, 1.6], [5.12, 6.26, 8.89], [1.8, 4.43, 2.66], [2.1, 10.65, 2.02], [10.29, 10.11, 1.89], [7.92, 4.5, 2.85], [4.98, 1.99, 9.41], [5.95, 2.78, 6.01], [5.28, 10.19, 4.37], [8.1, 7.77, 11.34], [6.79, 9.25, 7.5]], "O": [[5.79, 7.23, 6.76], [10.68, 8.7, 9.21], [8.51, 6.58, 1.97], [4.27, 4.29, 10.08], [6.93, 1.85, 8.12], [0.97, 10.45, 4.2], [10.45, 4.58, 2.59], [4.14, 1.5, 4.59], [0.7, 2.9, 0.71], [0.65, 0.27, 8.94], [3.19, 5.54, 7.69], [3.31, 8.97, 3.46], [10.34, 8.0, 0.65], [3.34, 4.35, 4.6], [3.96, 5.94, 2.39], [8.38, 6.08, 4.61], [6.24, 3.85, 1.2], [2.61, 2.13, 9.44], [0.17, 10.96, 11.33], [0.67, 5.9, 0.92], [0.89, 8.57, 2.14], [8.87, 0.93, 1.65], [3.48, 3.37, 1.44], [6.87, 2.6, 3.72], [2.45, 8.16, 8.72], [8.72, 7.79, 6.81], [5.89, 0.84, 0.06], [3.96, 2.71, 7.23], [7.51, 9.34, 5.02], [5.49, 6.57, 11.39], [0.75, 6.41, 3.78], [5.86, 7.53, 3.64], [6.38, 4.69, 7.75], [2.98, 7.13, 5.38], [4.48, 11.16, 9.24], [0.18, 0.82, 2.37], [0.93, 8.61, 6.1], [9.75, 2.7, 7.11], [8.98, 5.28, 7.45], [10.02, 8.25, 3.67], [4.42, 10.81, 1.9], [3.06, 9.11, 0.14], [1.26, 3.51, 7.05], [8.82, 10.44, 7.95], [6.08, 9.52, 11.39], [9.74, 11.06, 4.05], [0.06, 6.37, 7.5], [2.85, 0.62, 0.16], [7.56, 7.31, 9.13], [8.82, 10.3, 11.12], [9.74, 2.35, 3.84], [7.81, 9.23, 2.0], [9.6, 3.47, 0.29], [1.49, 5.45, 9.96], [4.98, 10.18, 6.48], [0.28, 3.1, 9.51], [10.49, 0.41, 6.38], [6.69, 0.08, 2.82], [1.44, 1.08, 6.19], [1.1, 2.69, 4.17], [6.08, 4.98, 5.01], [9.95, 5.87, 10.18], [7.46, 0.78, 5.7], [9.69, 1.16, 9.19]], "Zr": [[4.67, 4.79, 0.63], [11.3, 4.54, 10.98], [1.89, 7.08, 7.22], [1.56, 8.27, 4.17], [9.74, 6.92, 8.39], [4.37, 10.66, 11.12], [8.2, 0.97, 3.83], [2.31, 4.05, 8.77], [10.71, 6.74, 2.26], [10.25, 10.68, 9.7], [7.36, 6.01, 6.45], [10.39, 2.44, 1.84], [7.94, 7.94, 3.64], [1.23, 1.35, 10.71], [0.07, 1.86, 7.71], [4.47, 6.08, 4.48], [0.08, 0.83, 4.51], [2.7, 2.62, 5.58], [8.62, 0.98, 7.39], [7.28, 11.02, 0.89]]}}, "density": {"method": "The volume that VASP's r²SCAN+rVV10 gave after the learned potential's quench.", "known_error": "It was 4% from the measured density (root mean square) in 45 oxide glasses and dense films.", "g_per_cm3": 5.79}, "thermal_conductivity": {"method": "Calculated by the harmonic theory of Allen and Feldman, in r²SCAN+rVV10 without spin, by our plane-wave PAW DFT code. That relaxed the cell's atoms again at its volume, to 0.003 eV/Å, and found its force constants by perturbation theory, at 500 eV and Γ. They were interpolated to 4×4×4 wavevectors, with the long-ranged forces of the Born charges. A mode's diffusivity sums its couplings to the others by the heat flux, and we gave that sum's delta function a Gaussian's standard deviation of 0.96 meV, which is four spacings of the lower half of the modes. The modes have Bose–Einstein statistics, and the structure is frozen at every temperature. Anharmonicity, the long free paths of sound waves, any electrons' heat and a film's interfaces are left out.", "known_error": "It usually reads low, and it failed its check on films. For about 55 bulk oxide glasses at room temperature, it gave a median 0.8 of the measured value, and 0.65 to 1.1 for eight in ten. About a quarter of those were measured as diffusivities, which we multiplied by our own heat capacities. For 19 oxide and nitride films the median was 0.8 too, but that range was 0.5 to 1.6, and it predicted the changes between one laboratory's films no better than assuming none. In–Zn and In–Ga–Zn oxides read 0.45 to 0.75, and no oxide of Hf or Zr could be checked. Other temperatures are nearly unchecked, and the cold values can be much lower still, as Si₃N₄'s was at 100 K.", "at_300_k_w_per_m_k": 0.778, "along_x_y_and_z_at_300_k_w_per_m_k": [0.747, 0.809, 0.778], "by_temperature_w_per_m_k": {"100 K": 0.406, "150 K": 0.557, "200 K": 0.661, "250 K": 0.731, "300 K": 0.778, "400 K": 0.834, "500 K": 0.864, "600 K": 0.882}}, "dielectric_response": {"method": "Perturbation theory in r²SCAN+rVV10 by our DFT code, on a shifted 2×2×2 mesh, with the ions' part from the harmonic modes at Γ. One soft mode can dominate that part in a cell.", "known_error": "These weren't themselves checked against measurements. In 356 oxide cells both constants were a median 2% above those of a method in VASP, whose static constant erred by about 25% against measured oxides. That one was 1.6 to 1.8 times too high for five of nine films with much La or Zr, and only 0.4 to 0.6 of the four highest measured constants, those of Nb₂O₅, SrTa₂O₆, LaLuO₃ and a bismuth borate.", "electronic_dielectric_constant": 4.36, "static_dielectric_constant": 22.8, "mean_born_charges_e": {"Ba": 2.85, "La": 4.16, "O": -2.58, "Zr": 4.92}}, "run_times": ["r²SCAN+rVV10 relaxation, perturbation theory with a field and Allen–Feldman sums in our DFT code (101 atoms): 812 s on 16 vCPUs (AMD EPYC)."]}